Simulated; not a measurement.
{"material": "amorphous SiO₂/largely crystalline HfO₂ with an oxide layer of 75% La and 25% Li", "family": "dipole layers between amorphous silica and largely crystalline hafnia", "design": {"dopant": "La", "codopant": "Li", "share": 25}, "added_cations_1e14_per_cm2": {"La": 5.44, "Li": 1.81}, "method": "Learned potentials made this structure. NEP89 quenched the two films, and PET-MAD relaxed them, and then, with every mass set to 25 u, melted the middle of the stack at 5000 K, held it at 3200 K for 4.5 ps, cooled it to 1400 K in 9 ps and then to 100 K, and relaxed it. r²SCAN at 500 eV (PAW, Γ point, dipole correction) then relaxed it for up to 12 steps, towards 0.12 eV/Å. Atoms tagged 0 stayed where the potentials put them, and those tagged 2 moved as one body. The undoped stacks' and crystalline oxides' values were calculated beforehand in the DFT code, with the same PAW files. A threshold shift is the vacuum step of a blank, which is the same stack with a layer of HfO₂, less this stack's.", "check_against_measurements": "This method missed its check: for six elements, differences between mean shifts were 0.32 V off, where 0.25 was allowed and predicting no change gives 0.44. That supports a large change's direction, and not its size. The other quantities are unchecked. No measured shift was compared for Li.", "limits": "There is no silicon channel, gate metal or fixed charge, and the layer was put at the interface by hand. The potentials have no explicit long-range electrostatics. PET-MAD's energies favour large dipoles more than r²SCAN's do, so it probably exaggerates differences between layers. The slab's free faces can set its gap. The melt's height is fixed by an assumed volume for each oxide, which the added thickness mostly repeats.", "note": "This is one small glass. Its step scatters from glass to glass by 0.6 to 1.2 V, depending on the layer, so only the mean of many is a prediction. A state's shares are as the DFT code divides it among the atoms, and another division would give other shares.", "zero_of_the_shifts": "The blank only adds HfO₂ to HfO₂, which should shift nothing, yet its vacuum step lies 0.26 ± 0.05 V from that of the stack with no layer, for an unknown cause. So the zero of these shifts is unsure by about that much, and those from the blank were mostly more negative than the measured ones.", "threshold_shift_of_all_cells_V": {"mean": -0.738, "standard_error": 0.068, "cells": 127, "mean_from_the_stack_with_no_layer": -0.471}, "r2SCAN": {"vacuum_step_hafnia_less_silica_eV": -0.217, "slab_gap_eV": 4.108, "highest_filled_state_shares": {"O": 0.94, "Si": 0.0, "Hf": 0.04, "La": 0.01, "Li": 0.0}, "lowest_empty_state_shares": {"O": 0.51, "Si": 0.08, "Hf": 0.02, "La": 0.38, "Li": 0.01}, "threshold_shift_V": -0.33, "largest_force_left_eV_per_angstrom": 0.73, "dopants": {"La": {"effective_coordination_number": 5.32, "oxygen_bond_angstrom": 2.43, "share_of_its_oxygens_on_Si": 0.5, "share_of_its_oxygens_on_Hf": 0.55}, "Li": {"effective_coordination_number": 3.24, "oxygen_bond_angstrom": 2.001, "share_of_its_oxygens_on_Si": 0.88, "share_of_its_oxygens_on_Hf": 0.12}}, "Si_O_Si_bridges": 42, "oxygens_on_one_Si": 12, "O_O_bonds": 0}, "structure_from_the_learned_potentials": {"cell_angstrom": [10.5, 10.5, 29.0], "elements": "O O Si Si O O O O O Si O O O Si Si Si O O Si O Si O O Si O Si O Si O O O O O O O Si Si O Si O Si Si Si O O O Si Si O Si O O O O Si O O Si O O O O O O Si O O O O O Si O Hf O O O O Hf Hf Hf O O O O O Hf O Hf O Hf O O O O Hf Hf O O Hf O O O Hf Hf Hf O O O O Hf O O Hf O O Hf Hf O O O O O O O O Hf O Hf O O O O Hf O O O Hf Hf O Hf O O Hf O O O O La La O O Li La La La O O O La Li O O", "tags": "010111000101001111101011001110110110000000100001010000011011101101010011221212221111212121112222121211121222112221121122122111121112122122211212111111111111111111", "positions_angstrom": [[4.548, 9.423, 6.249], [9.965, 3.494, 9.24], [1.286, 8.733, 8.858], [0.842, 2.74, 9.604], [3.897, 10.458, 20.022], [3.316, 0.6, 10.32], [8.358, 1.677, 8.42], [8.595, 7.397, 7.713], [8.01, 4.345, 7.525], [4.96, 6.143, 10.192], [7.079, 8.586, 5.76], [4.097, 4.881, 17.283], [4.397, 6.359, 8.636], [4.321, 5.8, 7.14], [5.991, 8.083, 12.507], [4.126, 4.252, 15.744], [8.998, 8.426, 10.27], [7.076, 9.151, 11.974], [7.83, 5.086, 10.723], [0.946, 1.65, 8.402], [9.346, 7.245, 9.187], [2.76, 8.645, 8.171], [5.889, 1.271, 9.641], [7.081, 3.374, 15.115], [8.089, 6.135, 5.534], [7.242, 4.876, 6.18], [1.952, 0.076, 12.581], [4.324, 1.731, 9.742], [2.785, 3.267, 15.934], [6.336, 0.711, 5.278], [5.374, 7.399, 11.142], [3.719, 5.47, 10.993], [6.229, 2.314, 7.317], [4.847, 8.661, 13.458], [4.532, 7.368, 16.141], [0.662, 1.818, 6.791], [0.393, 9.435, 6.184], [3.767, 2.085, 8.252], [6.037, 2.273, 5.719], [2.039, 2.406, 6.215], [8.977, 3.139, 7.989], [6.831, 1.205, 8.318], [1.875, 0.356, 11.043], [0.237, 0.528, 5.885], [6.647, 10.227, 7.697], [4.456, 2.57, 5.579], [3.451, 2.866, 6.834], [8.7, 9.228, 11.757], [1.895, 8.942, 5.742], [3.034, 4.013, 11.14], [9.952, 2.892, 6.706], [6.951, 3.549, 5.208], [3.434, 4.455, 7.116], [9.718, 8.455, 5.591], [8.378, 7.651, 6.126], [4.233, 2.942, 10.805], [1.98, 3.828, 9.867], [3.227, 8.516, 6.597], [0.848, 1.695, 10.869], [2.297, 3.783, 12.532], [3.663, 5.25, 14.597], [3.613, 6.975, 6.27], [7.336, 4.679, 14.2], [6.312, 5.256, 10.128], [6.135, 9.835, 6.199], [8.996, 0.251, 11.281], [0.512, 7.299, 9.035], [8.068, 3.546, 11.043], [0.296, 9.447, 7.797], [5.799, 5.492, 6.574], [8.022, 6.043, 13.657], [1.196, 9.638, 10.181], [1.466, 0.108, 22.262], [5.3, 8.862, 21.783], [8.878, 1.555, 18.597], [0.097, 0.112, 23.735], [9.404, 3.896, 19.374], [9.303, 1.858, 23.363], [1.465, 7.108, 22.261], [9.303, 8.856, 23.365], [6.841, 5.352, 18.295], [7.98, 3.448, 16.487], [0.847, 0.143, 20.034], [9.455, 8.854, 13.123], [5.346, 7.111, 23.741], [7.67, 7.31, 18.355], [8.157, 0.108, 23.791], [5.269, 5.311, 19.651], [2.578, 1.858, 21.979], [0.317, 5.416, 19.597], [3.981, 6.783, 19.263], [5.465, 3.364, 15.449], [0.098, 7.111, 23.736], [8.157, 3.608, 23.79], [4.05, 8.857, 23.366], [6.714, 7.108, 22.267], [0.148, 2.787, 14.29], [0.05, 5.364, 21.778], [2.402, 0.0, 17.37], [7.826, 1.858, 21.979], [1.578, 6.97, 15.796], [6.292, 1.842, 18.194], [7.646, 3.433, 18.502], [1.465, 3.608, 22.262], [4.76, 8.731, 19.647], [8.157, 7.107, 23.792], [5.346, 0.11, 23.74], [7.826, 5.359, 21.978], [7.663, 2.081, 14.341], [4.898, 1.657, 19.707], [7.828, 8.857, 21.979], [5.346, 3.61, 23.741], [4.05, 5.358, 23.367], [1.165, 0.324, 15.706], [1.229, 7.178, 20.159], [4.05, 1.857, 23.368], [7.455, 0.09, 18.367], [6.404, 7.148, 20.134], [0.051, 8.862, 21.779], [5.3, 5.363, 21.784], [3.793, 10.497, 15.918], [0.097, 3.609, 23.734], [2.905, 3.609, 23.79], [9.521, 6.761, 18.888], [7.988, 7.655, 16.47], [0.047, 1.997, 19.639], [6.524, 3.575, 20.184], [6.715, 0.107, 22.268], [6.448, 0.175, 20.179], [7.985, 10.445, 16.433], [8.628, 9.112, 19.144], [2.905, 0.108, 23.79], [3.016, 6.92, 17.259], [0.05, 1.863, 21.777], [2.579, 8.858, 21.975], [0.666, 9.184, 17.694], [9.302, 5.358, 23.364], [6.714, 3.608, 22.267], [5.299, 1.863, 21.783], [2.612, 3.456, 18.156], [0.969, 2.117, 17.859], [2.904, 7.108, 23.789], [0.078, 8.769, 19.51], [2.578, 5.358, 21.977], [4.028, 3.644, 19.631], [3.461, 1.605, 18.167], [3.239, 8.798, 18.083], [1.256, 4.856, 14.405], [9.703, 1.59, 16.068], [1.58, 5.276, 18.047], [1.369, 3.55, 20.078], [9.703, 0.011, 9.571], [5.89, 9.062, 15.619], [2.708, 1.262, 14.315], [9.092, 2.182, 12.471], [6.831, 7.202, 13.702], [8.862, 5.81, 9.686], [6.126, 8.936, 18.128], [10.062, 8.267, 15.429], [4.069, 7.036, 14.354], [8.169, 5.94, 12.052], [9.488, 6.194, 14.328]]}, "structure_after_r2SCAN": {"cell_angstrom": [10.5, 10.5, 29.0], "elements": "O O Si Si O O O O O Si O O O Si Si Si O O Si O Si O O Si O Si O Si O O O O O O O Si Si O Si O Si Si Si O O O Si Si O Si O O O O Si O O Si O O O O O O Si O O O O O Si O Hf O O O O Hf Hf Hf O O O O O Hf O Hf O Hf O O O O Hf Hf O O Hf O O O Hf Hf Hf O O O O Hf O O Hf O O Hf Hf O O O O O O O O Hf O Hf O O O O Hf O O O Hf Hf O Hf O O Hf O O O O La La O O Li La La La O O O La Li O O", "tags": "010111000101001111101011001110110110000000100001010000011011101101010011221212221111212121112222121211121222112221121122122111121112122122211212111111111111111111", "positions_angstrom": [[4.548, 9.423, 6.249], [9.974, 3.474, 9.24], [1.286, 8.733, 8.858], [0.857, 2.741, 9.619], [3.085, 10.902, 19.69], [3.356, 0.547, 10.269], [8.358, 1.677, 8.42], [8.595, 7.397, 7.713], [8.01, 4.345, 7.525], [4.869, 6.243, 10.186], [7.079, 8.586, 5.76], [3.395, 5.33, 16.997], [4.397, 6.359, 8.636], [4.321, 5.8, 7.14], [5.779, 8.398, 12.238], [3.424, 4.69, 15.465], [8.928, 8.413, 10.23], [6.875, 9.416, 11.619], [7.769, 5.127, 10.628], [0.946, 1.65, 8.402], [9.347, 7.257, 9.174], [2.76, 8.645, 8.171], [5.892, 1.304, 9.642], [6.325, 3.703, 14.872], [8.089, 6.135, 5.534], [7.242, 4.876, 6.18], [2.021, 0.02, 12.548], [4.32, 1.733, 9.745], [2.032, 3.773, 15.647], [6.336, 0.711, 5.278], [5.121, 7.63, 10.954], [3.698, 5.48, 11.006], [6.229, 2.314, 7.317], [4.628, 9.004, 13.154], [3.86, 7.838, 15.806], [0.662, 1.818, 6.791], [0.393, 9.435, 6.184], [3.767, 2.085, 8.252], [6.037, 2.273, 5.719], [2.039, 2.406, 6.215], [8.977, 3.139, 7.989], [6.831, 1.205, 8.318], [1.929, 0.324, 11.021], [0.237, 0.528, 5.885], [6.647, 10.227, 7.697], [4.456, 2.57, 5.579], [3.451, 2.866, 6.834], [8.522, 9.398, 11.528], [1.895, 8.942, 5.742], [2.984, 4.033, 11.133], [9.952, 2.892, 6.706], [6.951, 3.549, 5.208], [3.434, 4.455, 7.116], [9.718, 8.455, 5.591], [8.378, 7.651, 6.126], [4.173, 2.936, 10.817], [1.972, 3.866, 9.824], [3.227, 8.516, 6.597], [0.93, 1.682, 10.862], [2.15, 3.82, 12.473], [3.022, 5.711, 14.313], [3.613, 6.975, 6.27], [6.62, 5.042, 14.031], [6.27, 5.47, 10.124], [6.135, 9.835, 6.199], [8.904, 0.37, 10.977], [0.512, 7.299, 9.035], [7.832, 3.524, 10.675], [0.296, 9.447, 7.797], [5.799, 5.492, 6.574], [7.619, 6.207, 13.537], [1.197, 9.63, 10.174], [0.647, 0.552, 21.979], [4.482, 9.307, 21.5], [8.109, 1.99, 18.368], [-0.722, 0.556, 23.452], [8.635, 4.345, 19.097], [8.484, 2.302, 23.079], [0.646, 7.552, 21.978], [8.484, 9.301, 23.082], [6.099, 5.785, 18.029], [7.209, 3.795, 16.247], [0.06, 0.587, 19.748], [9.149, 9.129, 12.974], [4.527, 7.555, 23.458], [6.902, 7.755, 18.068], [7.338, 0.552, 23.508], [4.505, 5.761, 19.367], [1.758, 2.302, 21.695], [-0.448, 5.87, 19.295], [3.223, 7.227, 18.967], [4.712, 3.723, 15.186], [-0.721, 7.555, 23.452], [7.338, 4.053, 23.506], [3.231, 9.301, 23.083], [5.895, 7.553, 21.984], [-0.455, 3.074, 13.912], [-0.769, 5.808, 21.495], [1.687, 0.423, 17.086], [7.006, 2.303, 21.696], [0.929, 7.334, 15.49], [5.518, 2.27, 17.94], [6.876, 3.868, 18.256], [0.646, 4.053, 21.978], [4.001, 9.19, 19.359], [7.338, 7.552, 23.509], [4.527, 0.554, 23.457], [7.007, 5.804, 21.695], [6.912, 2.428, 14.074], [4.099, 2.108, 19.416], [7.009, 9.302, 21.696], [4.527, 4.054, 23.458], [3.23, 5.802, 23.084], [0.343, 0.678, 15.485], [0.442, 7.612, 19.894], [3.231, 2.301, 23.085], [6.698, 0.528, 18.136], [5.62, 7.594, 19.851], [-0.768, 9.307, 21.496], [4.48, 5.807, 21.501], [3.027, 10.996, 15.63], [-0.722, 4.054, 23.45], [2.086, 4.053, 23.506], [8.771, 7.208, 18.547], [7.203, 8.114, 16.204], [-0.712, 2.451, 19.363], [5.73, 4.015, 19.905], [5.896, 0.552, 21.985], [5.622, 0.585, 19.901], [7.269, 10.913, 16.21], [7.859, 9.545, 18.897], [2.086, 0.552, 23.507], [2.363, 7.358, 16.94], [-0.769, 2.307, 21.493], [1.76, 9.303, 21.692], [-0.043, 9.547, 17.45], [8.483, 5.802, 23.08], [5.895, 4.053, 21.984], [4.48, 2.308, 21.5], [1.841, 3.932, 17.88], [0.178, 2.608, 17.567], [2.085, 7.552, 23.505], [-0.698, 9.199, 19.25], [1.759, 5.803, 21.694], [3.251, 4.103, 19.343], [2.675, 2.078, 17.87], [2.551, 9.236, 17.741], [0.646, 5.28, 14.11], [8.962, 2.009, 15.878], [0.833, 5.74, 17.763], [0.597, 4.006, 19.795], [9.821, 0.245, 9.39], [5.134, 9.643, 15.377], [1.814, 1.757, 14.011], [8.448, 2.221, 12.31], [6.629, 7.472, 13.301], [8.884, 5.817, 9.671], [5.379, 9.386, 17.849], [9.434, 8.626, 15.349], [3.577, 7.461, 13.983], [8.203, 5.762, 12.064], [8.949, 6.4, 14.433]]}, "run_times": ["melt and quench of 2 cells with the learned potential PET-MAD, 64 runs (162 atoms): 2,010 to 5,324 s each on 4 vCPUs (AMD EPYC, Intel Xeon).", "r²SCAN relaxation, 127 runs (162 atoms): 122 to 1,111 s each on 16 vCPUs (AMD EPYC, Intel Xeon).", "HSE06 single point, 4 runs (162 atoms): 418 to 564 s each on 16 vCPUs (AMD EPYC)."]}